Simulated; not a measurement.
{"formula": "Ba4Ga2Al3", "space_group": "C2/m", "property": "orbital make-up of the electronic states", "method": {"name": "r²SCAN, with Löwdin's projections of the states", "program": "our DFT code", "known_error": "In our tests on 61 crystals, our DFT code and VASP agreed within 0.05 eV on a centre and 1 point on a share nine times in ten, but another choice of orbitals often changes a share by 10 to 60% of itself, and typically moves a centre by 0.1 eV, or by 0.3 for an early metal's d and 0.7 for a metal's p."}, "notes": ["Our DFT code projects the states on free atoms' orbitals, made orthogonal by Löwdin's method, and our own script averages over energy, so counts and shares are approximate."], "caution": "The crystal's structure or ground state is in some doubt; see the notes after the results.", "values": {"filled_shells": null, "shares_at_the_fermi_level_percent": null}, "structure": {"cell": {"a": 17.63, "b": 4.321, "c": 8.012, "beta": 106.13}, "sites": [["Ba", "4i", 0.2434, 0, 0.2068], ["Ba", "4i", 0.4254, 0, 0.6168], ["Ga", "4i", 0.402, 0, 0.0273], ["Al", "2a", 0, 0, 0], ["Al", "4i", 0.0898, 0, 0.7734]], "relaxed_in": "r²SCAN", "starting_structure": "a calculated one from the Alexandria database"}, "ground_state": {"method": "r²SCAN", "program": "our DFT code", "energy_above_hull_meV_per_atom": 93, "magnetic_order": "ferromagnetic", "kind_of_order_is_decided_in_this_method": false}, "notes_on_the_results": {"notes": ["A run for this analysis departs from the ground state's: a moment differs by 1.04 μB. So one of the two isn't converged, or they are in different states. For that reason its figures, which follow, don't count as the crystal's values. Filled states per atom, of the shells that this analysis covers, with their centre, and in brackets their mean energies around the 10% and the 90% mark: Ba 5p, 6.0 electrons at −14.14 eV (−14.53 to −13.85); Ga 4s, 1.3 electrons at −5.98 eV (−8.36 to −2.24); Ga 4p, 2.6 electrons at −2.32 eV (−7.00 to −0.46); Al 3p, 2.6 electrons at −2.24 eV (−7.62 to −0.38). Energies are from the Fermi level, and states are counted down to −17 eV. A shell may have gaps between its marks, and a little weight in a distant band can pull either one far out.", "A run for this analysis departs from the ground state's: a moment differs by 1.04 μB. So one of the two isn't converged, or they are in different states. For that reason its figures, which follow, don't count as the crystal's values. States at the Fermi level, per eV and per atom of each element: Ba 5d 0.875, Ga 4s 0.034, Ga 4p 0.406 and Al 3p 0.443. So the states there are 53% Ba 5d, 1% Ga 4s, 12% Ga 4p, 20% Al 3p and 13% in other orbitals. The d shell of Ba is wide enough to take in part of its neighbours' states, so its share can be too high. All the states, of both spins, per eV and atom: 0.729 at the Fermi level. Below it they average 0.745 over 0.3 eV and 0.663 over 1.5 eV, and above it 0.794 and 0.652. Within 1.5 eV of the Fermi level, and averaged over about 0.1 eV, that density is highest (0.89) at +0.05 eV. It is lowest (0.46) at −1.20 eV.", "The remaining notes are on the crystal's structure and ground state.", "The crystal lies 93 meV per atom above another structure of this formula, one from our own calculations in space group P6_3/mmc.", "The magnetic order is undecided, since a rougher run with opposed spins, which are slight within the atomic spheres, ended near or below parallel spins and wasn't followed up. DFT often gives a metal weak moments that the real one lacks, so this one's may not be real."]}, "run_times": {"this_property": ["Our DFT code, r²SCAN single point with density of states, 8 runs (9 atoms, 2,304-point k-mesh for the density of states, spin-polarised): from 3.3 min (405 k-points) to 8.8 min (1,183 k-points) on 16 vCPUs (AMD EPYC), summing to 40 min.", "Of these, the runs added for the analysis of the shells (methods run: r²SCAN) used 5.6 vCPU-hours.", "Of these, the runs added for the analysis of the Fermi level (methods run: r²SCAN) used 5.0 vCPU-hours.", "A calculation may also rest on runs that weren't added for it."]}}